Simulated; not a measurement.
{"formula": "V3CrCo12", "space_group": "P4/mmm", "property": "Bader charges", "method": {"name": "r²SCAN, with Bader's analysis of the density", "program": "our DFT code", "known_error": "In our tests on over 100 crystals, our DFT code's and VASP's mean charges of an element differed by 0.01 e in the median, and by about 0.3 e at most, in perchlorates, where our DFT code's match a calculation with all the electrons."}, "notes": ["Sites are numbered by element in the order of the structure's list, and are given only where an element's atoms differ by 0.05 e or more.", "A Bader charge is not an oxidation state: in a salt it's usually smaller, and in an alloy it also counts how the atoms share the space.", "Our own script averages the atoms' charges, and gives any maximum of the density on a bond between two like atoms of a non-metal or metalloid to those atoms.", "Electrons between the atoms, as in an electride, count as an atom's unless the density has a maximum there.", "The remaining notes are on the crystal's structure and ground state.", "r²SCAN puts the magnetic metals Cr, Fe and Co too low in energy beside many of their compounds, so one that has been made can seem unstable, most of all where that element is among its competing phases.", "r²SCAN can give a metal moments that are too large, or that the real one lacks, and can choose the wrong order."], "structure": {"cell": {"a": 3.519, "c": 14.052}, "sites": [["V", "1a", 0, 0, 0], ["V", "2g", 0, 0, 0.2484], ["Cr", "1b", 0, 0, 0.5], ["Co", "1c", 0.5, 0.5, 0], ["Co", "1d", 0.5, 0.5, 0.5], ["Co", "2h", 0.5, 0.5, 0.2498], ["Co", "4i", 0, 0.5, 0.1247], ["Co", "4i", 0, 0.5, 0.3755]], "relaxed_in": "r²SCAN", "starting_structure": "a calculated one from the Alexandria database"}, "values": {"mean_charges_e": {"V": 1.1, "Cr": 0.77, "Co": -0.34}, "charges_of_unlike_sites_e": {"Co1": -0.36, "Co2": -0.25, "Co3": -0.36, "Co4": -0.37, "Co5": -0.31}, "mean_basin_volumes_Å3": {"V": 9.0, "Cr": 9.6, "Co": 11.4}}, "ground_state": {"method": "r²SCAN", "program": "our DFT code", "energy_above_hull_meV_per_atom": 79, "magnetic_order": "ferrimagnetic"}, "run_times": {"this_property": ["Our DFT code, r²SCAN single point with Bader charges (16 atoms, 1,176 k-points, spin-polarised): 1.8 min on 16 vCPUs (AMD EPYC)."]}}